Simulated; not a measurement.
{"formula": "Hf3Fe2Si3", "space_group": "Cmcm", "property": "surface energy and work function", "of": {"face": "(0 0 1)", "terminations": ["HfSi, with Hf at 1.74 Å beneath it as cut", "Hf, with Fe at 0.42 Å beneath it as cut"]}, "method": {"name": "r²SCAN on a slab", "program": "dft", "known_error": "In our r²SCAN tests on four faces of Fe and Ni, work functions were 0.25 to 1.0 eV too low, and Fe's mean surface energy matched measurement; other magnets' are untested."}, "notes": ["The slab was started in the crystal's magnetic order, and no other was tried at the face.", "The surface stress is rough: in our test on one face of a metal, it went from 0.8 to 1.9 N/m with the mesh and the thickness.", "The moments are sizes, for each element's outermost atoms, however deep those lie. Each is within a sphere whose radius is about 0.4 of its atom's shortest bond, so a change in that bond at the face changes the value by that alone.", "The cut breaks 21.0 Hf–Hf (3.32 to 3.47 Å), 15.8 Hf–Si (2.70 to 2.72 Å), 10.5 Hf–Fe (2.99 to 3.03 Å) and 5.3 Fe–Si (2.43 Å) bonds per nm², for the two new faces together.", "The slab's two sides differ, so its energy and stress are their means, and any pair of numbers is in the order of the terminations.", "The slab is bare and stoichiometric. A learned potential (PET-OMat) chose its cut and starting positions, from which r²SCAN relaxed it, with its middle held. A reconstruction may have been missed, and no other thickness was tried.", "The values leave out spin–orbit coupling.", "The remaining notes are on the crystal's structure and ground state.", "r²SCAN puts the magnetic metals Cr, Fe and Co too low in energy beside many of their compounds, so one that has been made can seem unstable, most of all where that element is among its competing phases.", "r²SCAN can give a metal moments that are too large, or that the real one lacks, and can choose the wrong order."], "caution": "The crystal's structure or ground state is in some doubt; see the notes after the results.", "values": {"mean_surface_energy_J_per_m2": 2.36, "work_function_eV": [3.89, 3.8], "mean_tensile_surface_stress_averaged_over_directions_N_per_m": 1.2, "outer_atoms_move_out_from_slab_middle_A": [{"Hf": -0.16, "Si": 0.01}, {"Hf": -0.16}], "moment_within_spheres_of_topmost_atoms_μB": [{"Fe": 1.7}, {"Fe": 1.88}], "their_moment_within_spheres_in_the_crystal_μB": [{"Fe": 1.86}, {"Fe": 1.86}]}, "structure": {"cell": {"a": 3.803, "b": 9.994, "c": 12.963}, "sites": [["Hf", "4c", 0, 0.1328, 0.25], ["Hf", "8f", 0, 0.4227, 0.116], ["Fe", "8f", 0, 0.2774, 0.5839], ["Si", "4c", 0, 0.8349, 0.25], ["Si", "8f", 0, 0.1097, 0.0422]], "relaxed_in": "r²SCAN", "starting_structure": "a calculated one from the Materials Project", "slab": {"atoms": 32, "thickness_A": 13.0, "surface_cell": {"a": 5.34, "b": 7.59, "gamma": 110.4}}}, "ground_state": {"method": "r²SCAN", "program": "dft", "energy_above_hull_meV_per_atom": 26, "magnetic_order": "antiferromagnetic"}, "notes_on_the_results": {"notes": ["The remaining notes are on the crystal's structure and ground state.", "In its magnetic order, a distortion shifts atoms by up to 0.02 Å, which is averaged out in the structure that is given."]}, "run_times": {"this_property": ["The learned potential PET-OMat, first guess at the structure, which DFT may not use (32 atoms): 15 s on 4 vCPUs (AMD EPYC).", "The learned potential PET-OMat, screening and relaxations of candidate slabs, 3 runs (at most 96 atoms): from 87 s (1 face) to 2.3 min (8 faces) on 16 vCPUs, summing to 5.3 min.", "r²SCAN relaxation in a fixed cell (96 atoms, 15 k-points, spin-polarised, cell with vacuum, 6 steps): 3.5 min on 16 vCPUs (AMD EPYC).", "r²SCAN single point, 2 runs (spin-polarised): 4.3 min (32 atoms, 520 k-points) and 8.8 min (96 atoms, 40 k-points, cell with vacuum) on 16 vCPUs.", "r²SCAN relaxation in a fixed cell, 2 runs (spin-polarised, cell with vacuum, 6 steps): 1.8 min (32 atoms, 35 k-points) and 6.7 min (96 atoms, 15 k-points) on 16 vCPUs (AMD EPYC).", "r²SCAN single point, 4 runs (spin-polarised): from 2.7 min (32 atoms, 88 k-points, cell with vacuum) to 12 min (96 atoms, 32 k-points, cell with vacuum) on 16 vCPUs (AMD EPYC), summing to 23 min.", "Together these used 14 vCPU-hours.", "These runs were for 3 cuts of its faces together."]}}